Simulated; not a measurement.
{"formula": "Sr4Hf3ZrO12", "space_group": "P-1", "property": "vacancy", "of": {"defect": "O vacancy", "site": ["O", "2i", 0.4291, 0.4836, 0.7511], "charge": 0}, "method": {"name": "r²SCAN supercell, relaxed in a fixed cell", "program": "dft", "known_error": "In 25 pure metals the vacancy's energy was 0.3 eV from the measured one on average and up to 1.1 eV off, and O's in twelve oxides 0.8 eV and up to 1.9; no alloy or metallic compound was checked, and of magnetic compounds only two oxides, whose O vacancies were 0.3 and 0.9 eV too high."}, "notes": ["It is in a supercell of 80 atoms that repeats every 11.5 Å.", "In the compound the chemical potential of O is at most its element's, and wherever it is lower, the vacancy costs less by as much.", "Only the neutral defect was calculated, though in a crystal with a gap a charged one may cost less.", "An element's sites are numbered in the order in which the structure lists them.", "The values leave out spin–orbit coupling.", "The remaining notes are on the crystal's structure and ground state.", "The gap in r²SCAN is typically 20 to 30% too narrow, by our tests."], "structure": {"cell": {"a": 5.775, "b": 5.808, "c": 8.176, "alpha": 89.99, "beta": 89.99, "gamma": 90}, "sites": [["Sr", "2i", 0.0059, 0.4725, 0.2493], ["Sr", "2i", 0.4941, 0.9727, 0.2493], ["Hf", "1a", 0, 0, 0], ["Hf", "1b", 0, 0, 0.5], ["Hf", "1e", 0.5, 0.5, 0], ["Zr", "1h", 0.5, 0.5, 0.5], ["O", "2i", 0.0701, 0.9843, 0.7501], ["O", "2i", 0.2139, 0.716, 0.4629], ["O", "2i", 0.2184, 0.7185, 0.0368], ["O", "2i", 0.2816, 0.2184, 0.0371], ["O", "2i", 0.284, 0.2142, 0.4627], ["O", "2i", 0.4291, 0.4836, 0.7511]], "relaxed_in": "r²SCAN", "starting_structure": "a guess, made by putting other elements into another crystal's structure, and relaxing or resizing it with learned potentials"}, "values": {"formation_energy_with_its_atom_put_in_its_element_eV": 7.13, "the_same_with_no_atom_moved_eV": 7.17, "element_as": "O₂ molecules", "change_of_net_moment_muB": 0.0}, "ground_state": {"method": "r²SCAN", "program": "dft", "energy_above_hull_meV_per_atom": 0, "magnetic_order": "none"}, "notes_on_the_results": {"notes": ["Of the sites that DFT relaxed, the cheapest is O6.", "Relaxing moves the nearest atoms: 1 Hf by 0.01 Å inwards; 1 Zr by 0.01 Å inwards.", "The crystal's gap in r²SCAN is 4.61 eV, and the vacancy leaves 2.0 electrons in it, about 3.4 eV above the valence band.", "A learned potential (PET-OMat) gave DFT its first guesses, and found no other low minimum by pushing the atoms around this vacancy. Also relaxed: O5, at the same energy (its largest move is O's 0.07 Å and its highest filled level lies about 3.4 eV above the valence band); O2, 0.01 eV higher (its largest move is O's 0.07 Å and its highest filled level lies about 3.4 eV above the valence band); O1, 0.02 eV higher (its largest move is O's 0.05 Å and its highest filled level lies about 3.4 eV above the valence band); O3, 0.03 eV higher; O4, 0.03 eV higher."]}, "run_times": {"this_property": ["The learned potential PET-OMat, relaxations of a supercell with a vacancy (79 atoms, 6 defect positions): 65 s on 16 vCPUs (Intel Xeon).", "r²SCAN relaxation in a fixed cell, 7 runs (8 k-points): from 36 s (80 atoms, 4 steps) to 63 s (79 atoms, 7 steps) on 16 vCPUs (AMD EPYC), summing to 6.2 min.", "r²SCAN single point, 25 runs: from 15 s (20 atoms, 108 k-points) to 2.6 min (79 atoms, 3×3×3 k-mesh) on 16 vCPUs, summing to 26 min.", "r²SCAN single point (20 atoms, 32 k-points): 16 s on 4 vCPUs (AMD EPYC).", "Together these used 8.9 vCPU-hours.", "Its runs, timed or not, include those on the perfect crystal, but not any shared ones behind its element's energy."]}}